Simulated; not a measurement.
{"formula": "Ca3GeSe4", "space_group": "Pmm2", "property": "effective masses", "method": {"name": "r²SCAN+rVV10 without spin–orbit coupling or phonons, as the bare bands' conductivity masses, averaged over each edge's carriers at 300 K", "program": "The DFT code and BoltzTraP2 26.3.1", "known_error": "In our tests against HSE06 with spin–orbit coupling, r²SCAN's mean masses were 8% off for the electrons of 12 semiconductors and 13% off for the holes of nine, which were mostly too light."}, "notes": ["A carrier's mass is the harmonic mean over directions.", "The distance to the next band is the least at one k-point, among the states within 0.1 eV of the edge.", "Values are capped at 50 mₑ. A heavier mass is only rough, and the interpolation's noise can make it far too light.", "Coordinates of k are in the reciprocal axes of the conventional cell.", "The remaining notes are on the crystal's structure and ground state.", "The gap in r²SCAN+rVV10 is typically 20 to 30% too narrow, by our tests."], "values": {"electron_mass_mₑ": 0.41, "electron_masses_by_direction_mₑ": {"along c": 0.23, "along a": 0.36, "along b": 5.6}, "electron_density_of_states_mass_mₑ": 0.87, "effective_density_of_conduction_states_at_300_K_per_cm3": 2.1e+19, "conduction_bottom_at": "near k = (0.02, 0.01, 0.5)", "distance_to_the_next_conduction_band_eV": 1.05, "hole_mass_mₑ": 0.55, "hole_masses_by_direction_mₑ": {"along c": 0.29, "along a": 0.5, "along b": "over 50"}, "hole_density_of_states_mass_mₑ": 1.5, "effective_density_of_valence_states_at_300_K_per_cm3": 4.8e+19, "valence_top_at": "near k = (0.02, 0.01, 0.5)", "distance_to_the_next_valence_band_eV": 1.46}, "structure": {"cell": {"a": 4.109, "b": 11.747, "c": 4.18}, "sites": [["Ca", "1a", 0, 0, 0], ["Ca", "2h", 0.5, 0.2519, 0.4945], ["Ge", "1b", 0, 0.5, 0.0365], ["Se", "1c", 0.5, 0, 0.4998], ["Se", "1d", 0.5, 0.5, 0.4382], ["Se", "2g", 0, 0.2538, 0.9961]], "relaxed_in": "r²SCAN+rVV10", "starting_structure": "a calculated one from the Open Quantum Materials Database"}, "ground_state": {"method": "r²SCAN+rVV10", "program": "dft", "energy_above_hull_meV_per_atom": 36, "magnetic_order": "none"}, "notes_on_the_results": {"notes": ["Holes, whose edge lies at a point near k = (0.02, 0.01, 0.5): 0.29 mₑ along c, 0.50 along a and 270 along b, with a harmonic mean of 0.55. Their density-of-states mass, with all bands and valleys, is 1.54 mₑ. At the edge's own wavevector, the next band lies 1.58 eV lower. Among the states within 0.1 eV of the edge, that vertical distance falls to about 1.46 eV.", "The remaining notes are on the crystal's structure and ground state.", "The crystal's relaxation began in space group Pm with 8 atoms in the primitive cell, and ended within 0.03 Å of the higher symmetry of space group Pmm2."]}, "run_times": {"this_property": ["r²SCAN+rVV10 single point with band energies, 2 runs (8 atoms, 50 k-points): 10 s (bands at 2 k-points) and 17 s (bands at 60 k-points) on 4 vCPUs (AMD EPYC).", "r²SCAN+rVV10 single point with band energies, 5 runs (8 atoms, 50 k-points): from 14 s (bands at 262 k-points) to 33 s (bands at 320 k-points) on 16 vCPUs (AMD EPYC), summing to 2.1 min.", "BoltzTraP2, band interpolation and Boltzmann transport (8 atoms, 2 bands, 709 irreducible k-points): 18 s on 4 vCPUs (AMD EPYC).", "Together these used 37 vCPU-minutes."]}}